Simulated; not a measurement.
{"formula": "ThS", "space_group": "Fm-3m", "property": "relaxed structure and ground state", "method": {"name": "revPBE", "program": "dft", "in_general": "The crystal is relaxed with density functional theory in a plane-wave PAW code, using revPBE, a GGA functional, with spin. DFT starts from a learned potential's guess (PET-MAD or PET-OMat) where that lies near the starting structure, and from the starting structure too where the guess goes far. A few collinear magnetic orders are tried wherever a moment survives, and the relaxation keeps the starting symmetry unless such an order lowers it. All this is at 0 K, for perfectly ordered crystals, without zero-point energy, spin–orbit coupling, a Hubbard U or long-range dispersion forces."}, "notes": ["Thorium has no stable isotope, so this crystal is radioactive."], "values": {"volume_Å3_per_atom": 23.62, "density_g_per_cm3": 9.29, "formation_energy_eV_per_atom": -1.764, "band_gap_eV": 0.0, "magnetic_order": "none"}, "structure": {"cell": {"a": 5.738}, "sites": [["Th", "4a", 0, 0, 0], ["S", "4b", 0.5, 0.5, 0.5]], "relaxed_in": "revPBE", "starting_structure": "a measured one from the Crystallography Open Database", "before_relaxation": {"space_group": "Fm-3m", "cell": {"a": 5.671}, "sites": [["Th", "4a", 0, 0, 0], ["S", "4b", 0.5, 0.5, 0.5]]}}, "measured": ["Measured at an unlisted temperature: a = 5.671 Å (Lovell et al., Journal of Nuclear Materials 39, 303, 1971; COD 1538652). The relaxed volume is 3.6% larger."], "notes_on_the_results": {"notes": ["Relaxed ThS: space group Fm-3m, 2 atoms in the primitive cell, 23.62 Å³ per atom, 9.29 g/cm³", "Neighbours: Th has 6 S at 2.87 Å [ThS₆ octahedron]. S has 6 Th at 2.87 Å.", "Formation energy: −1.764 eV per atom, from fcc Th (space group Fm-3m) and orthorhombic S₈ (space group Fddd).", "Magnetism: no moments. No lower state came from starting with parallel or opposed spins. The first, coarse run had moments, which died in the relaxation.", "Band gap (revPBE): none, so it is a metal. The density of states at the Fermi level, averaged over about 0.1 eV, is 0.69 per eV per atom."]}, "run_times": {"this_calculation": ["revPBE single point, 8 runs: from 4 s (2 atoms, 11×11×11 k-mesh, light settings) to 7 s (4 atoms, 864 k-points, spin-polarised, light settings) on 4 vCPUs (Intel Xeon), summing to 39 s.", "revPBE relaxation, 3 runs (2 atoms, 4 steps): from 7 s (12×12×12 k-mesh, spin-polarised) to 9 s (16×16×16 k-mesh) on 4 vCPUs (Intel Xeon), summing to 24 s.", "revPBE single point with band energies (2 atoms, 1,024 k-points, bands at 145 k-points): 4 s on 4 vCPUs (Intel Xeon).", "Together these used 4.5 vCPU-minutes."]}}